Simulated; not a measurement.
{"formula": "Zr3Pd3Zn2", "space_group": "P6_3/mcm", "property": "electric field gradients and quadrupole couplings", "method": {"name": "r²SCAN", "program": "our DFT code", "known_error": "In our tests on 74 crystals, 83 quadrupole couplings of various elements lay typically 10% from the measured ones, and within 25% four times in five, though small ones can be far off."}, "notes": ["The gradients are for atoms at rest. Vzz is the tensor's principal value of largest size. A coupling is the size of eQVzz/h, for the isotope's tabulated quadrupole moment Q (Stone, IAEA, INDC(NDS)-0833, 2021).", "The gradient at Pd is what is left of large parts that cancel. In our repeats of gradients over 0.3 × 10²¹ V/m² that passed our other checks, our DFT code's and VASP's sizes differed by over a quarter at 3 of 36 sites of Pd and 12 of 55 of Pt."], "caution": "Some of these results are doubtful; see the notes after them.", "structure": {"cell": {"a": 7.898, "c": 5.239}, "sites": [["Zr", "6g", 0.2559, 0, 0.25], ["Pd", "6g", 0.6023, 0, 0.25], ["Zn", "4d", "1/3", "2/3", 0]], "relaxed_in": "r²SCAN", "starting_structure": "a calculated one from the Alexandria database"}, "values": {"sites": {"Zr": {"Vzz_1e21_V_per_m2": -2.97, "asymmetry": 0.87, "isotope": "91Zr", "quadrupole_coupling_size_MHz": 12.6, "highest_NQR_line_MHz": 3.42}, "Pd": {"Vzz_1e21_V_per_m2": 2.45, "asymmetry": 0.75, "isotope": "105Pd", "quadrupole_coupling_size_MHz": 39.1, "highest_NQR_line_MHz": 10.8}, "Zn": {"Vzz_1e21_V_per_m2": 0.93, "asymmetry": 0.0, "Vzz_axis": "along c (towards a neighbouring Zn)", "isotope": "67Zn", "quadrupole_coupling_size_MHz": 2.74, "highest_NQR_line_MHz": 0.821}}}, "ground_state": {"method": "r²SCAN", "program": "our DFT code", "energy_above_hull_meV_per_atom": 36, "magnetic_order": "none"}, "notes_on_the_results": {"notes": ["At Zr and Pd, a coarser mesh of k-points may change the gradient by up to a quarter, or by 0.04 × 10²¹ V/m² where it is small.", "Where the asymmetry is near 1, Vzz's sign and axis say little."]}, "run_times": {"this_property": ["Our DFT code, r²SCAN single point with electric field gradients, 2 runs (16 atoms): 8 s (490 k-points) and 36 s (768 k-points) on 16 vCPUs."]}}